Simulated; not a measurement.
{"formula": "CuC22O4N8H22", "space_group": "P-1", "property": "a calculation that gave no result", "of": {"calculation": "magnetocrystalline anisotropy", "settings": {"functional": "r2SCAN", "self-consistent": false}}, "method": {"name": "magnetocrystalline anisotropy, for the crystal as relaxed in r²SCAN+rVV10", "program": "dft"}, "notes": ["The remaining notes are on the crystal's structure and ground state.", "Without a U, the gap in r²SCAN+rVV10 of a compound with moments on an open d shell can be several times too narrow.", "r²SCAN+rVV10 can choose the wrong magnetic order, or give one to a crystal that really has none."], "caution": "The crystal's structure or ground state is in some doubt; see the notes after the results.", "structure": {"cell": {"a": 4.876, "b": 10.882, "c": 11.55, "alpha": 113.38, "beta": 102.51, "gamma": 89.67}, "sites": [["Cu", "1a", 0, 0, 0], ["C", "2i", 0.0595, 0.3452, 0.805], ["C", "2i", 0.1109, 0.2706, 0.6829], ["C", "2i", 0.1916, 0.9158, 0.3486], ["C", "2i", 0.192, 0.4737, 0.8769], ["C", "2i", 0.3042, 0.9205, 0.7886], ["C", "2i", 0.2922, 0.3271, 0.6342], ["C", "2i", 0.3765, 0.5297, 0.8303], ["C", "2i", 0.3605, 0.8176, 0.6657], ["C", "2i", 0.4075, 0.1395, 0.936], ["C", "2i", 0.425, 0.4546, 0.7072], ["C", "2i", 0.4851, 0.3372, 0.0921], ["O", "2i", -0.0027, 0.1443, 0.6055], ["O", "2i", 0.4289, 0.7418, 0.0168], ["N", "2i", 0.1261, 0.8907, 0.8457], ["N", "2i", 0.2323, 0.1504, 0.0123], ["N", "2i", 0.2829, 0.2769, 0.1121], ["N", "2i", 0.449, 0.0411, 0.831], ["H", "2i", 0.0813, 0.6965, 0.1564], ["H", "2i", 0.0887, 0.9205, 0.257], ["H", "2i", 0.041, 0.7938, 0.8017], ["H", "2i", 0.1562, 0.5323, 0.9719], ["H", "2i", 0.2524, 1.0167, 0.4235], ["H", "2i", 0.2669, 0.7176, 0.6428], ["H", "2i", 0.3771, 0.86, 0.3355], ["H", "2i", 0.2742, 0.8472, 0.5859], ["H", "2i", 0.3276, 0.2678, 0.539], ["H", "2i", 0.4119, 0.1845, 0.3241], ["H", "2i", 0.4312, 0.5028, 0.3295]], "relaxed_in": "r²SCAN+rVV10", "starting_structure": "a measured one from the Crystallography Open Database"}, "ground_state": {"method": "r²SCAN+rVV10", "program": "dft", "energy_above_hull_meV_per_atom": 243, "magnetic_order": "ferromagnetic", "kind_of_order_is_decided_in_this_method": false}, "notes_on_the_results": {"notes": ["The anisotropy is not settled, since second variation couldn't be solved, and self-consistent runs alone aren't made for an order of so low a symmetry. The finest k-mesh has 20 points, with a smearing of 0.05 eV.", "The remaining notes are on the crystal's structure and ground state.", "Its volume ends 6% smaller than in the measured structure from which it began. The calculation leaves out thermal and zero-point expansion.", "The magnetic order is undecided, since the lowest states are too close to rank with confidence."]}, "run_times": {"this_calculation": ["r²SCAN single point with force-theorem magnetic anisotropy, stopped by an error (57 atoms, 20 k-points, spin-polarised): 48 s on 16 vCPUs (AMD EPYC).", "r²SCAN single point (57 atoms, 20 k-points, spin-polarised): 50 s on 16 vCPUs (Intel Xeon).", "pymatgen, Ewald sums of magnetic dipoles: 2 s on 4 vCPUs (AMD EPYC).", "Together these used 26 vCPU-minutes."]}}